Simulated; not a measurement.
{"formula": "La2RhIr3", "space_group": "R-3m", "property": "relaxed structure and formation energy", "method": {"name": "r²SCAN", "program": "dft", "known_error": "On alloys and other crystals with few anions or none in our tests, it missed measured formation enthalpies by 0.05 eV per atom and volumes by 1.5% on average. Its competing phases and elements may have used any of our builds. Put on one zero, their energies agreed within 0.13 meV per atom in nine of ten, but about one magnetic run in fifty ended in another state."}, "notes": ["A learned potential took the relaxation's first steps, and DFT finished it. No distortion of lower symmetry was looked for, except any that an order of spins or orbitals brings, so the crystal may be unstable against one.", "The values with spin–orbit coupling rest on a further run, with no atom moved. All the others leave it out.", "The hull is built from a list of measured and predicted phases of these elements, in the same method. Most of those were relaxed by a learned potential and then loosely by DFT, which in a few left the potential's cell as it was.", "In our tests the cohesive energies of 22 transition metals missed by 0.4 eV per atom on average, and a compound carries its elements' errors in proportion.", "The states at the Fermi level are averaged over about 0.1 eV.", "The formation energy is relative to double hcp La, fcc Rh and fcc Ir.", "Our list of phases has no other structure of this formula, so none was compared."], "structure": {"cell": {"a": 5.429, "c": 13.36}, "sites": [["La", "6c", 0, 0, 0.3755], ["Rh", "3a", 0, 0, 0], ["Ir", "9d", 0.5, 0, 0.5]], "relaxed_in": "r²SCAN", "before_relaxation": {"source": "a calculated one from the Alexandria database", "space_group": "R-3m", "cell": {"a": 5.454, "c": 13.463}, "sites": [["La", "6c", 0, 0, 0.3757], ["Rh", "3a", 0, 0, 0], ["Ir", "9d", 0.5, 0, 0.5]]}}, "values": {"formation_energy_eV_per_atom": -0.774, "energy_above_hull_meV_per_atom": 0, "cohesive_energy_eV_per_atom": 6.55, "band_gap_eV": 0.0, "states_at_fermi_level_per_eV_per_atom": 0.36, "unenhanced_sommerfeld_coefficient_mJ_per_K2_per_mol_of_atoms": 0.85, "density_g_per_cm3": 13.99, "volume_Å3_per_atom": 18.95, "magnetic_order": "none", "formation_energy_with_spin_orbit_eV_per_atom": -0.769, "band_gap_with_spin_orbit_eV": 0.0, "states_at_fermi_level_with_spin_orbit_per_eV_per_atom": 0.49, "dimensions_of_bonding": 3, "is_polar": false, "nearest_neighbours_Å": {"Ir–Ir": 2.71, "Rh–Ir": 2.72, "La–Ir": 3.18}, "neighbours": {"La": "9 Ir (6 at 3.18 and 3 at 3.20 Å), 3 Rh at 3.18 Å and 4 La at 3.33 Å", "Rh": "6 Ir at 2.72 Å and 6 La at 3.18 Å [icosahedron]", "Ir": "4 Ir at 2.71 Å, 2 Rh at 2.72 Å and 6 La (4 at 3.18 and 2 at 3.20 Å) [icosahedron]"}, "lowest_mixture_of_other_formulas": [{"formula": "LaIr2", "space_group": "Fd-3m", "share_of_atoms": 0.75, "formation_energy_eV_per_atom": -0.781, "structure_is_from": "the Materials Project"}, {"formula": "LaRh2", "space_group": "Fd-3m", "share_of_atoms": 0.25, "formation_energy_eV_per_atom": -0.731, "structure_is_from": "the Materials Project"}], "energy_above_that_mixture_meV_per_atom": -5}, "notes_on_the_results": {"notes": ["The relaxed crystal is itself among the listed phases, one from Alexandria.", "No lower state came from starting with parallel spins."]}, "run_times": {"relaxation_and_ground_state": ["The learned potential PET-MAD, first guess at the structure, which DFT may not use (6 atoms): 19 s on 4 vCPUs (AMD EPYC).", "r²SCAN single point, 5 runs (6 atoms): from 6 s (7×7×7 k-mesh, light settings) to 12 s (9×9×9 k-mesh) on 4 vCPUs (AMD EPYC), summing to 47 s.", "r²SCAN relaxation (6 atoms, 7×7×7 k-mesh, 6 steps): 12 s on 4 vCPUs (AMD EPYC).", "r²SCAN single point with band energies (6 atoms, 7×7×7 k-mesh, bands at 189 k-points): 10 s on 4 vCPUs (AMD EPYC).", "r²SCAN single point with density of states (6 atoms, 196 k-points, 1,568-point k-mesh for the density of states): 15 s on 4 vCPUs (AMD EPYC).", "r²SCAN+SOC single point with density of states (6 atoms, 196 k-points, 1,568-point k-mesh for the density of states): 16 s on 16 vCPUs (AMD EPYC).", "Together these used 11 vCPU-minutes."]}}